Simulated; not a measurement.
{"formula": "FrCr(CO3)2", "space_group": "R-3", "property": "magnetic ordering temperature, exchange couplings and magnons", "method": {"name": "r²SCAN+U (U = 1 eV on Cr) fit to collinear orders' energies, with a classical Monte Carlo", "program": "The DFT code and UppASD 6.0.2", "known_error": "On oxides and fluorides with a U it was mostly too low, and came within a quarter of the measured ordering temperature for 7 of 9 in our first test but only 1 of 11 in a second, where it gave 0.1 to 2 times the measured one, and it was far too high for a ferromagnetic iodide."}, "notes": ["These values belong to the calculated collinear order, which may well not be the real one, and another order would have others.", "The couplings are from the energies of collinear orders, with the relaxed crystal held. 14 runs were made, in cells of up to 40 atoms. The k-meshes have 18 to 49 points.", "The Curie–Weiss temperature is much rougher than an ordering temperature, and can have the wrong sign where couplings compete.", "A coupling's neighbours are the number of such pairs that an atom of its first site has, on average.", "With the same couplings, quantum spins S would have mean-field and Curie–Weiss temperatures (S + 1)/S times as large as these classical ones.", "With a U the couplings and magnons may still be too strong. Classical spins order too low, which can hide that in the temperature.", "The values leave out spin–orbit coupling.", "The remaining notes are on the crystal's structure and ground state.", "Nearly all the compounds of Fr from which the hull is built are copies of like elements' compounds, so a missing competing phase is likelier than usual.", "In our tests on oxides, the gap in r²SCAN with a U missed measured ones by 0.5 eV on average, and was about as often too wide as too narrow.", "r²SCAN+U can choose the wrong magnetic order, or give one to a crystal that really has none."], "caution": "Some of these results are doubtful; see the notes after them.", "structure": {"cell": {"a": 4.805, "c": 21.226}, "sites": [["Fr", "3a", 0, 0, 0], ["Cr", "3b", 0, 0, 0.5], ["C", "6c", 0, 0, 0.2178], ["O", "18f", 0.0443, 0.4287, 0.8867]], "relaxed_in": "r²SCAN+U (U = 1 eV on Cr)", "starting_structure": "a guess, made by putting other elements into another crystal's structure, with its cell estimated from like compounds, by learned potentials and a fit to DFT's volumes"}, "values": {"curie_temperature_K": 14, "mean_field_temperature_K": 30, "curie_weiss_temperature_K": 30, "model_keeps_the_order": true, "magnon_bandwidth_meV": 7.7, "mean_spins_with_what_they_induce_μB": {"Cr": 3.0}, "chief_couplings": [{"pair": "Cr–Cr", "distance_Å": 4.81, "neighbours": 6, "J_meV": 1.29}]}, "ground_state": {"method": "r²SCAN+U", "program": "dft", "energy_above_hull_meV_per_atom": 0, "magnetic_order": "ferromagnetic", "kind_of_order_is_decided_in_this_method": false}, "notes_on_the_results": {"notes": ["They are fitted to E = −Σ J e·e over pairs of unit vectors, so a positive J favours parallel spins. There are 4 couplings, out to 9.0 Å, which take in those of longer bonds. Of the couplings, 3 are too small to tell from none, and taken as none. The fit misses the energies by 0.02 meV per spin, where those energies span 5.2 meV per spin.", "All of one atom's couplings add up to: Cr +7.75 meV.", "In the model this order is stable against every small turn, so no spiral, canting or other order lies lower.", "In one direction its order has next to no stiffness, since its layers or chains are hardly coupled or since couplings cancel, and a lone layer or chain of such spins never quite orders. So the Monte Carlo's figure is only an estimate: the temperature at which the order spreads across the finite sample that was simulated, or across one of its layers. Whether and where the real crystal orders would depend on its anisotropy and on quantum fluctuations, which are left out.", "The magnons are from linear spin-wave theory without anisotropy, and some spins twist almost freely, at least in one direction, so no stiffness is given for the long waves.", "The remaining notes are on the crystal's structure and ground state.", "The magnetic order is undecided, since the lowest states are too close to rank with confidence."]}, "run_times": {"this_property": ["r²SCAN+U single point, 12 runs (spin-polarised): from 19 s (20 atoms, 36 k-points) to 99 s (40 atoms, 3×3×3 k-mesh) on 16 vCPUs, summing to 10 min.", "r²SCAN+U single point, 2 runs (20 atoms, 49 k-points, spin-polarised): 30 to 37 s each on 4 vCPUs (Intel Xeon).", "UppASD, classical Heisenberg Monte Carlo temperature scan with the model's ground state and spin waves (1 spin and 3 couplings per cell, supercells of some thousands of spins): 18 s on 16 vCPUs (Intel Xeon).", "Together these used 2.9 vCPU-hours."]}}